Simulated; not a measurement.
{"formula": "BaSr6Mg6", "space_group": "Immm", "property": "optical response and colour of a metal", "method": {"name": "r²SCAN", "program": "dft", "known_error": "In our tests on 21 metals, its reflectance near 633 nm missed the measured one by 4 percentage points in the median, but by 19 to 28 in copper, TiN and AuAl₂, and in an earlier test by 38 in VN."}, "notes": ["The spectrum is that of independent particles, without local fields or spin–orbit coupling. The free electrons' damping isn't calculated, but taken as 0.1 eV. The transitions between bands are smeared by 0.1 eV, and their lifetimes, which would smooth peaks and dips, are left out.", "A reflectance is a flat surface's at normal incidence, and the colour is that of its mirror reflection in daylight. They and ε are means over polarisations. The film is free-standing and has that mean ε, and the sunlight is AM1.5G. The sphere is far smaller than the wavelength, and a value for a range is a mean over photon energy.", "The lowest plasmon is taken as the first energy at which ε₁ rises through zero with an ε₂ under 2, or under 5 if that zero is sharp. The strongest peak of energy loss can lie far higher. Over 8 eV ε₁ often grazes zero, so the plasmon can be many eV wide, and another zero could have counted. Its energy hasn't been tested against measurement."], "structure": {"cell": {"a": 6.922, "b": 12.209, "c": 12.292}, "sites": [["Ba", "2a", 0, 0, 0], ["Sr", "4g", 0, 0.3449, 0], ["Sr", "4h", 0, 0.3188, 0.5], ["Sr", "4i", 0, 0, 0.3332], ["Mg", "4j", 0.5, 0, 0.2329], ["Mg", "8k", 0.25, 0.25, 0.25]], "relaxed_in": "r²SCAN", "starting_structure": "a calculated one from the Alexandria database"}, "values": {"unscreened_plasma_energy_of_free_electrons_eV": 2.9, "least_unscreened_plasma_energy_over_polarisations_eV": 2.78, "polarisation_of_plasmon_and_onset": "none, as they are those of the mean ε", "lowest_plasmon_eV": 8.45, "interband_onset_eV": null, "reflectance_percent": {"450 nm": 59, "550 nm": 63, "633 nm": 70, "650 nm": 70}, "permittivity_at_633_nm": {"ε1": -8.1, "ε2": 6.3}, "interband_ε2": {"0.5 eV": 89, "0.75 eV": 39, "1 eV": 23, "1.25 eV": 12, "1.5 eV": 7.8, "2 eV": 6.0, "3 eV": 3.8, "5 eV": 1.9}, "plasmonic_quality_−ε1/ε2_at_633_nm": 1.3, "colour_CIELAB": {"L*": 84, "a*": 3, "b*": 5, "C*": 6}, "sunlight_absorbed_by_an_opaque_piece_percent": 27, "daylight_through_a_10_nm_film_percent": 52, "width_of_hyperbolic_range_eV": 0.0, "absorption_of_a_small_sphere_in_water_um2_per_um3": {"400 to 700 nm": 48, "700 to 1350 nm": 5.7}, "mean_interband_ε2_from_800_to_2500_nm": 28}, "ground_state": {"method": "r²SCAN", "program": "dft", "energy_above_hull_meV_per_atom": 90, "magnetic_order": "none"}, "notes_on_the_results": {"notes": ["The free electrons' plasma energy is 2.90 eV (3.0 along a, 2.8 along b and 2.9 along c). With the transitions between bands, the lowest plasmon lies at 8.45 eV, where the mean ε₁ rises through zero and ε₂, with the free electrons' part, is 0.35.", "The mean ε₂ of the transitions between bands is already over 1 at 0.3 eV, the lowest energy that is looked at, so no onset is given. A clear window, in which it stays under 1 just above the plasmon, is looked for only where the plasmon lies under 5 eV.", "At 633 nm, by axis, ε is −8.9 + 5.0i along a, −8.9 + 4.8i along b and −6.4 + 9.2i along c. Depending on the polarisation, it reflects 75% along a, 75% along b and 59% along c, a contrast of 16 points.", "Between 0.5 and 5 eV, a small sphere of it in water absorbs with its most prominent peak at 3.61 eV, where its cross-section for each volume is 140 μm² per μm³ and ε is −2.7 + 2.1i for the polarisation that absorbs most. The sphere's plasmon needs ε₁ near −3.5 and a small ε₂."]}, "run_times": {"this_property": ["r²SCAN single point with independent-particle optics (13 atoms, 144 k-points, 238 bands, k·p interpolation between the k-points): 91 s on 16 vCPUs (Intel Xeon)."]}}